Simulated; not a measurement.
{"formula": "UCrB4", "space_group": "Pbam", "property": "pair of antisites", "of": {"defect": "B and Cr on each other's sites", "charge": 0}, "method": {"name": "r²SCAN supercell, relaxed in a fixed cell", "program": "dft", "known_error": "It wasn't checked against measurement; in our tests larger cells changed it by up to 0.52 eV, and may change it by more where the two atoms aren't neighbours or leave their sites."}, "notes": ["Two nearby atoms of unlike elements, from among B, Cr and U, were exchanged in an antiferromagnetic supercell of 96 atoms that repeats every 9.1 Å, and all atoms were relaxed in the fixed cell.", "An element's sites are numbered in the order in which the structure lists them.", "The values leave out spin–orbit coupling.", "The remaining notes are on the crystal's structure and ground state.", "A partly filled 5f shell has several states in r²SCAN, and a calculation can end in one that is up to 0.1 eV per atom above the lowest, with another gap and another ranking of the magnetic orders. In our tests, r²SCAN's volumes for metals with moments on uranium ran from 4% too small to 7% too large.", "DFT can miss strong correlation in the 5f bands of uranium, so the real states at the Fermi level may be quite different.", "r²SCAN can give a metal moments that are too large, or that the real one lacks, and can choose the wrong order."], "caution": "Some of these results are doubtful; see the notes after them.", "values": {"energy_to_exchange_two_nearby_atoms_eV": 4.41}, "structure": {"cell": {"a": 5.927, "b": 11.476, "c": 3.461}, "sites": [["U", "4g", 0.1262, 0.1506, 0], ["Cr", "4g", 0.1312, 0.4118, 0], ["B", "4h", 0.0277, 0.6915, 0.5], ["B", "4h", 0.1146, 0.5458, 0.5], ["B", "4h", 0.1355, 0.9665, 0.5], ["B", "4h", 0.2156, 0.8128, 0.5]], "relaxed_in": "r²SCAN", "starting_structure": "a calculated one from the Materials Project"}, "ground_state": {"method": "r²SCAN", "program": "dft", "energy_above_hull_meV_per_atom": 0, "magnetic_order": "antiferromagnetic"}, "notes_on_the_results": {"notes": ["Those differ slightly, which adds to the error of any difference between the runs, and can by itself fail a check.", "The cheapest pair that stays exchanged is B4–Cr (2.26 Å), whose exchange takes 4.41 eV.", "The mean distance to the atoms that were nearest to each site goes from 1.82 to 2.13 Å with Cr on B4's site (3 B, which end at 1.97 to 2.44 Å) and from 2.30 to 2.39 Å with B on Cr's site (9 B and 1 Cr, which end at 1.83 to 3.26 Å). Those atoms are each site's nearest before the swap, and needn't be so afterwards. The distances that shorten by 0.4 Å or more, to under 3.6 Å, are 2 B–Cr from 2.86 to 2.35 Å, 5 B–B from 2.30 to 1.86 Å, 1 Cr–Cr from 4.36 to 3.39 Å, 1 B–Cr from 3.46 to 2.77 Å, 1 B–Cr from 3.46 to 3.03 Å and 2 B–Cr from 3.92 to 3.37 Å. In all, 1 B and 1 Cr move by 0.8 to 0.9 Å.", "The exchanged atoms' moments: Cr +0.3 μB, against −1.4 on its own site. Each is counted in a sphere whose size follows the atom's shortest bond, so part of a change can come from that. It has a net moment of 2.29 μB.", "A learned potential (PET-OMat) gave DFT its first guesses, and found no other low minimum by pushing the atoms around this pair, leaving aside any in which it goes back. Also relaxed: B1–Cr (2.30 Å), 0.42 eV higher; B3–Cr (2.30 Å), 0.44 eV higher; B2–Cr (2.31 Å), 0.74 eV higher; B1–U (4.27 Å), 5.83 eV higher; B4–U (4.28 Å) from its first guess, 5.94 eV higher; B4–U (4.29 Å) from its first guess, 5.96 eV higher; B2–U (4.14 Å) from a pushed guess, 5.97 eV higher; B2–U (4.16 Å), 6.02 eV higher; B4–U (4.29 Å) from a pushed guess, 6.19 eV higher; B2–U (4.14 Å) from its first guess, 6.32 eV higher; B4–U (4.28 Å) from a pushed guess, 6.45 eV higher; B3–U (4.26 Å), 6.45 eV higher. Part of that comparison is only on the relaxation's coarser k-points. The calculation didn't finish for B4–U (2.70 Å), which might be lower. B2–U (2.61 Å), B4–U (2.71 Å), B1–U (2.72 Å), B3–U (2.73 Å), B3–U (2.68 Å) and B1–U (2.67 Å) don't count, since on relaxing one of the two atoms goes back to its own site. Further pairs were relaxed only with that potential, which puts Cr–U (3.02 Å), Cr–U (3.00 Å), Cr–U (3.08 Å) and 4 more higher, though it can misrank them.", "The remaining notes are on the crystal's structure and ground state.", "The ground state's moments on uranium are the spins alone, without the orbital moments that spin–orbit coupling brings. The real moments on uranium, and their order, may be quite different, and in many such metals they vanish.", "Spin–orbit coupling takes the ground state's density of states at the Fermi level from 0.42 to 0.52 per eV per atom."]}, "run_times": {"this_property": ["The learned potential PET-OMat, relaxations of a supercell with an antisite pair, 2 runs (96 atoms): 81 s (15 defect positions) and 3.3 min (9 defect positions) on 16 vCPUs (AMD EPYC).", "r²SCAN relaxation in a fixed cell, 19 runs (96 atoms, 16 k-points, spin-polarised): from 3.3 min (4 steps) to 22 min (34 steps) on 16 vCPUs (AMD EPYC), summing to 2.5 h.", "r²SCAN single point, 40 runs (spin-polarised): from 12 s (24 atoms, 64 k-points) to 4.8 min (96 atoms, 16 k-points) on 16 vCPUs (AMD EPYC), summing to 1.8 h.", "r²SCAN single point, 2 runs (96 atoms, 150 k-points, spin-polarised): 10 to 13 min each on 32 vCPUs (AMD EPYC).", "r²SCAN relaxation in a fixed cell, 4 runs (96 atoms, 16 k-points, spin-polarised): from 54 min (6 steps) to 3.6 h (23 steps) on 16 vCPUs (AMD EPYC), summing to 6.6 h.", "r²SCAN relaxation in a fixed cell, unfinished (96 atoms, 16 k-points, spin-polarised): 5.0 h on 16 vCPUs (AMD EPYC).", "r²SCAN single point, 3 runs (96 atoms, 150 k-points, spin-polarised): 1.9 to 2.8 h each on 32 vCPUs (AMD EPYC), summing to 6.9 h.", "Together these used 487 vCPU-hours.", "Its runs, timed or not, include those on the perfect crystal."]}}